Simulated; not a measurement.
{"formula": "Cu2MgSnTe4", "space_group": "I-4", "property": "band gap under pressure", "method": {"name": "r²SCAN+rVV10, from cells of slightly less and more volume with the shape and atoms relaxed, at 0 K", "program": "dft", "known_error": "In our tests of r²SCAN on nine mostly stiff crystals without moments, the gap's dE/d ln V was on average 1.0 eV from the measured one and its dE/dP 7 meV per GPa, though a soft crystal's error per GPa can be many times that."}, "notes": ["The remaining notes are on the crystal's structure and ground state.", "The ground state's two gaps alone don't show whether spin–orbit coupling has inverted the bands.", "r²SCAN+rVV10 puts Cu's and Ag's filled d levels too high, so such a compound's gap is typically 0.6 to 1.1 eV too narrow, and can close.", "With spin–orbit coupling a gap in r²SCAN+rVV10 is usually too narrow, unless the bands are inverted, so it needn't be nearer the real one than the gap without."], "caution": "Some of these results are doubtful; see the notes after them.", "values": {"gap_slope_with_pressure_meV_per_GPa": 20.9, "gap_slope_with_log_volume_eV": -1.04, "least_direct_gap_slope_with_log_volume_eV": -1.97, "hydrostatic_bulk_modulus_GPa": 49.8}, "structure": {"cell": {"a": 6.178, "c": 12.358}, "sites": [["Cu", "2a", 0, 0, 0], ["Cu", "2c", 0, 0.5, 0.25], ["Mg", "2b", 0, 0, 0.5], ["Sn", "2d", 0, 0.5, 0.75], ["Te", "8g", 0.2196, 0.2509, 0.1233]], "relaxed_in": "r²SCAN+rVV10", "starting_structure": "a calculated one from the Open Quantum Materials Database"}, "ground_state": {"method": "r²SCAN+rVV10", "program": "dft", "energy_above_hull_meV_per_atom": 30, "band_gap_eV": 0.21, "band_gap_with_spin_orbit_eV": 0.06, "magnetic_order": "none"}, "notes_on_the_results": {"notes": ["With 1% less and more volume (steps of 0.01 in ln V), and the shape and atoms relaxed, the pressure changes by +0.51 and −0.49 GPa, which is a bulk modulus of 49.8 GPa. Each 1% of volume changes a by 0.33% and c by 0.34%.", "The r²SCAN+rVV10 gap changes by +11 meV when squeezed and by −10 meV when stretched, so dE/d ln V is −1.04 eV and dE/dP is 20.9 meV per GPa.", "The least direct gap changes by +20 meV when squeezed and by −20 meV when stretched, so its dE/d ln V is −1.97 eV and its dE/dP is 39.6 meV per GPa.", "Spin–orbit coupling more than halves the gap in r²SCAN+rVV10, so these values, which leave it out, may be far off."]}, "run_times": {"this_property": ["r²SCAN+rVV10 relaxation in a fixed cell, 5 runs (8 atoms, 144 k-points): from 8 s (1 step) to 17 s (3 steps) on 16 vCPUs (AMD EPYC), summing to 61 s.", "r²SCAN+rVV10 single point with band energies, 3 runs (8 atoms, 5×5×5 k-mesh, bands at 80 k-points): 11 to 13 s each on 16 vCPUs (AMD EPYC), summing to 37 s.", "Together these used 26 vCPU-minutes."]}}